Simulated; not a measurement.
{"material": "amorphous SiO₂/largely crystalline HfO₂ with an oxide layer of 75% Sr and 25% La", "family": "dipole layers between amorphous silica and largely crystalline hafnia", "design": {"dopant": "La", "codopant": "Sr", "share": 75}, "added_cations_1e14_per_cm2": {"La": 1.81, "Sr": 5.44}, "method": "Learned potentials made this structure. NEP89 quenched the two films, and PET-MAD relaxed them, and then, with every mass set to 25 u, melted the middle of the stack at 5000 K, held it at 3200 K for 4.5 ps, cooled it to 1400 K in 9 ps and then to 100 K, and relaxed it. r²SCAN at 500 eV (PAW, Γ point, dipole correction) then relaxed it for up to 12 steps, towards 0.12 eV/Å. Atoms tagged 0 stayed where the potentials put them, and those tagged 2 moved as one body. The undoped stacks' and crystalline oxides' values were calculated beforehand in the DFT code, with the same PAW files. A threshold shift is the vacuum step of a blank, which is the same stack with a layer of HfO₂, less this stack's.", "check_against_measurements": "This method missed its check: for six elements, differences between mean shifts were 0.32 V off, where 0.25 was allowed and predicting no change gives 0.44. That supports a large change's direction, and not its size. The other quantities are unchecked. Measured with Sr alone, in other stacks: the most negative of five caps of unknown dose (Kirsch et al., Applied Physics Letters, 2008), whose shifts were 0.25 to 0.6 V in size (Sivasubramani et al., VLSI Symposium 2007).", "limits": "There is no silicon channel, gate metal or fixed charge, and the layer was put at the interface by hand. The potentials have no explicit long-range electrostatics. PET-MAD's energies favour large dipoles more than r²SCAN's do, so it probably exaggerates differences between layers. The slab's free faces can set its gap. The melt's height is fixed by an assumed volume for each oxide, which the added thickness mostly repeats.", "note": "This is one small glass. Its step scatters from glass to glass by 0.6 to 1.2 V, depending on the layer, so only the mean of many is a prediction. A state's shares are as the DFT code divides it among the atoms, and another division would give other shares.", "zero_of_the_shifts": "The blank only adds HfO₂ to HfO₂, which should shift nothing, yet its vacuum step lies 0.26 ± 0.05 V from that of the stack with no layer, for an unknown cause. So the zero of these shifts is unsure by about that much, and those from the blank were mostly more negative than the measured ones.", "threshold_shift_of_all_cells_V": {"mean": -1.017, "standard_error": 0.077, "cells": 128, "mean_from_the_stack_with_no_layer": -0.752}, "r2SCAN": {"vacuum_step_hafnia_less_silica_eV": -0.874, "slab_gap_eV": 3.926, "highest_filled_state_shares": {"O": 0.93, "Si": 0.0, "Hf": 0.04, "Sr": 0.03, "La": 0.0}, "lowest_empty_state_shares": {"O": 0.39, "Si": 0.0, "Hf": 0.61, "Sr": 0.0, "La": 0.0}, "threshold_shift_V": -0.748, "largest_force_left_eV_per_angstrom": 0.094, "dopants": {"La": {"effective_coordination_number": 5.25, "oxygen_bond_angstrom": 2.395, "share_of_its_oxygens_on_Si": 0.08, "share_of_its_oxygens_on_Hf": 0.92}, "Sr": {"effective_coordination_number": 5.25, "oxygen_bond_angstrom": 2.534, "share_of_its_oxygens_on_Si": 0.62, "share_of_its_oxygens_on_Hf": 0.42}}, "Si_O_Si_bridges": 43, "oxygens_on_one_Si": 10, "O_O_bonds": 0}, "structure_from_the_learned_potentials": {"cell_angstrom": [10.5, 10.5, 29.0], "elements": "O Si O Si O O O Si Si Si Si O O O O O O O Si O O O O O O O O Si Si O O O Si Si Si Si O O O O O Si O Si Si O O Si O O O Si Si Si O O Si O O O O O O O O O O Si Si O O Si O O O O Hf O Hf O Hf O O O O O O O Hf O O O O Hf O Hf Hf Hf Hf Hf O O O O O O O O Hf Hf O O O O O O O O Hf Hf O O Hf O Hf O O Hf O Hf O Hf O O Hf O Hf O Hf Hf O Hf O O O O Sr O O Sr Sr O La Sr O Sr Sr O O O La", "tags": "11100011011101111000110011011101001011001111000111100000000100000100000112211211111112122112122122112222121111211122211212222222211211212212112211111111111111111", "positions_angstrom": [[9.739, 5.435, 9.619], [5.117, 7.72, 12.631], [5.737, 4.264, 11.633], [8.991, 2.382, 6.375], [5.299, 9.043, 7.275], [9.316, 6.219, 5.289], [5.746, 2.437, 15.196], [9.29, 1.986, 11.169], [4.609, 7.704, 7.858], [0.278, 4.335, 10.215], [6.5, 2.822, 11.483], [2.252, 9.891, 10.227], [9.418, 9.768, 7.637], [10.183, 2.857, 10.105], [4.003, 8.72, 11.905], [1.967, 7.431, 10.779], [4.288, 5.164, 9.688], [3.86, 3.095, 8.163], [1.38, 1.75, 6.734], [6.755, 5.609, 5.282], [0.476, 4.528, 11.825], [4.244, 7.951, 9.424], [10.026, 8.776, 5.288], [5.055, 3.831, 6.023], [5.64, 6.79, 11.342], [8.516, 0.992, 10.106], [8.08, 2.36, 7.729], [3.162, 8.541, 10.514], [0.532, 8.136, 11.316], [9.556, 5.358, 14.046], [10.437, 7.407, 7.487], [6.399, 2.451, 9.897], [5.292, 5.45, 5.956], [2.692, 6.386, 6.306], [2.657, 0.877, 9.5], [8.342, 5.941, 8.915], [10.107, 6.954, 12.019], [7.046, 5.371, 9.665], [0.071, 2.704, 6.648], [8.96, 0.892, 5.671], [1.826, 4.404, 9.676], [4.794, 2.094, 13.922], [0.828, 9.145, 12.505], [0.171, 5.713, 12.925], [9.948, 10.167, 6.139], [8.339, 5.241, 7.474], [8.464, 3.611, 5.456], [7.459, 1.556, 9.011], [9.983, 1.224, 12.352], [9.608, 9.358, 15.21], [8.086, 2.955, 11.798], [4.161, 2.634, 6.641], [5.199, 0.071, 7.79], [8.218, 5.172, 5.855], [0.951, 0.298, 6.136], [2.693, 2.35, 5.969], [10.4, 7.28, 5.856], [2.547, 5.174, 7.4], [3.906, 0.121, 8.768], [10.256, 8.619, 9.947], [8.208, 7.57, 8.756], [5.4, 6.366, 7.322], [3.919, 6.022, 5.272], [6.625, 0.3, 8.497], [1.715, 1.569, 8.298], [2.813, 1.879, 10.711], [4.995, 1.237, 6.663], [9.597, 8.398, 8.487], [3.162, 4.442, 8.727], [3.12, 7.67, 7.2], [1.366, 6.71, 5.455], [5.702, 5.45, 10.503], [7.182, 4.579, 18.517], [1.814, 9.74, 23.724], [1.815, 6.242, 23.728], [10.449, 8.116, 17.905], [4.222, 4.266, 19.514], [1.812, 2.739, 23.724], [10.073, 4.514, 15.89], [2.417, 7.752, 18.886], [4.721, 1.091, 19.527], [5.083, 6.244, 19.772], [2.379, 4.92, 18.941], [3.385, 10.155, 18.766], [2.321, 9.498, 16.34], [4.219, 4.492, 21.714], [0.412, 0.754, 18.046], [9.469, 4.497, 21.713], [2.965, 7.99, 23.299], [5.506, 9.728, 20.117], [7.011, 10.038, 15.833], [9.472, 7.989, 21.715], [6.035, 5.232, 16.16], [2.961, 0.99, 23.296], [6.74, 0.992, 21.911], [1.092, 6.278, 18.336], [0.379, 9.74, 22.194], [5.63, 6.241, 22.198], [4.32, 8.187, 19.47], [9.332, 8.097, 19.66], [9.466, 0.996, 21.712], [1.494, 4.492, 21.91], [9.505, 9.744, 23.662], [9.503, 2.744, 23.664], [8.494, 9.812, 18.707], [9.507, 6.241, 23.67], [1.595, 5.975, 13.602], [3.728, 3.277, 13.673], [9.537, 0.909, 19.53], [8.91, 4.124, 19.521], [6.744, 4.493, 21.908], [3.185, 2.407, 19.517], [0.053, 2.744, 20.045], [4.528, 3.947, 17.608], [4.215, 0.991, 21.714], [7.066, 6.241, 23.727], [4.256, 9.742, 23.672], [10.451, 6.341, 20.041], [1.557, 9.55, 18.107], [8.211, 0.992, 23.296], [7.795, 7.04, 19.227], [4.256, 6.239, 23.667], [8.215, 7.991, 23.298], [1.499, 7.991, 21.908], [2.962, 4.489, 23.298], [7.063, 2.743, 23.725], [6.746, 7.99, 21.91], [5.626, 2.743, 22.198], [7.065, 9.74, 23.725], [6.459, 3.275, 16.915], [8.267, 2.334, 18.98], [5.627, 9.74, 22.199], [10.155, 4.6, 18.028], [5.604, 2.832, 20.151], [0.376, 2.742, 22.195], [5.566, 1.396, 17.747], [8.213, 4.492, 23.298], [1.49, 0.991, 21.907], [8.448, 9.089, 16.705], [0.378, 6.242, 22.198], [8.326, 3.588, 16.111], [6.52, 6.402, 17.794], [4.221, 7.997, 21.717], [4.253, 2.741, 23.666], [6.407, 8.433, 13.257], [7.832, 7.22, 16.469], [3.078, 4.853, 12.053], [5.824, 1.856, 12.593], [4.488, 6.623, 13.649], [7.153, 6.187, 14.306], [1.098, 8.132, 14.792], [0.236, 9.696, 20.125], [1.548, 2.793, 18.034], [3.493, 5.031, 15.444], [1.079, 6.033, 16.361], [1.911, 0.822, 12.694], [8.079, 10.319, 13.579], [1.001, 3.26, 15.801], [4.047, 0.685, 14.205], [5.207, 8.002, 17.696], [4.781, 10.228, 16.255]]}, "structure_after_r2SCAN": {"cell_angstrom": [10.5, 10.5, 29.0], "elements": "O Si O Si O O O Si Si Si Si O O O O O O O Si O O O O O O O O Si Si O O O Si Si Si Si O O O O O Si O Si Si O O Si O O O Si Si Si O O Si O O O O O O O O O O Si Si O O Si O O O O Hf O Hf O Hf O O O O O O O Hf O O O O Hf O Hf Hf Hf Hf Hf O O O O O O O O Hf Hf O O O O O O O O Hf Hf O O Hf O Hf O O Hf O Hf O Hf O O Hf O Hf O Hf Hf O Hf O O O O Sr O O Sr Sr O La Sr O Sr Sr O O O La", "tags": "11100011011101111000110011011101001011001111000111100000000100000100000112211211111112122112122122112222121111211122211212222222211211212212112211111111111111111", "positions_angstrom": [[9.741, 5.444, 9.609], [5.068, 7.769, 12.574], [5.709, 4.311, 11.628], [8.991, 2.382, 6.375], [5.299, 9.043, 7.275], [9.316, 6.219, 5.289], [5.59, 2.601, 15.194], [9.24, 2.015, 11.188], [4.609, 7.704, 7.858], [0.276, 4.348, 10.216], [6.439, 2.858, 11.476], [2.194, 9.862, 10.124], [9.418, 9.768, 7.637], [10.167, 2.874, 10.14], [3.997, 8.797, 11.836], [1.959, 7.442, 10.783], [4.285, 5.184, 9.664], [3.86, 3.095, 8.163], [1.38, 1.75, 6.734], [6.755, 5.609, 5.282], [0.46, 4.602, 11.814], [4.227, 7.945, 9.411], [10.026, 8.776, 5.288], [5.055, 3.831, 6.023], [5.62, 6.83, 11.297], [8.489, 1.019, 10.114], [8.08, 2.36, 7.729], [3.136, 8.562, 10.473], [0.534, 8.198, 11.293], [9.381, 5.445, 13.918], [10.437, 7.407, 7.487], [6.358, 2.457, 9.892], [5.292, 5.45, 5.956], [2.692, 6.386, 6.306], [2.641, 0.86, 9.49], [8.342, 5.941, 8.915], [10.08, 7.047, 11.987], [7.045, 5.374, 9.665], [0.071, 2.704, 6.648], [8.96, 0.892, 5.671], [1.823, 4.398, 9.672], [4.669, 2.232, 13.916], [0.848, 9.23, 12.451], [0.078, 5.785, 12.89], [9.948, 10.167, 6.139], [8.339, 5.241, 7.474], [8.464, 3.611, 5.456], [7.438, 1.57, 9.013], [9.898, 1.275, 12.398], [9.251, 9.502, 15.154], [8.025, 2.985, 11.788], [4.161, 2.634, 6.641], [5.199, 0.071, 7.79], [8.218, 5.172, 5.855], [0.951, 0.298, 6.136], [2.693, 2.35, 5.969], [10.4, 7.28, 5.856], [2.547, 5.174, 7.4], [3.906, 0.121, 8.768], [10.26, 8.657, 9.923], [8.208, 7.57, 8.756], [5.4, 6.366, 7.322], [3.919, 6.022, 5.272], [6.625, 0.3, 8.497], [1.715, 1.569, 8.298], [2.796, 1.841, 10.71], [4.995, 1.237, 6.663], [9.597, 8.398, 8.487], [3.162, 4.442, 8.727], [3.12, 7.67, 7.2], [1.366, 6.71, 5.455], [5.691, 5.479, 10.486], [6.843, 4.862, 18.513], [1.345, 9.926, 23.651], [1.346, 6.428, 23.655], [10.017, 8.309, 17.837], [3.833, 4.463, 19.455], [1.343, 2.926, 23.651], [9.802, 4.689, 15.807], [1.963, 7.968, 18.854], [4.285, 1.276, 19.471], [4.662, 6.442, 19.747], [2.029, 5.148, 18.784], [2.947, 10.392, 18.643], [1.914, 9.648, 16.251], [3.75, 4.678, 21.642], [-0.015, 0.938, 17.972], [8.999, 4.684, 21.64], [2.495, 8.177, 23.227], [5.035, 9.903, 20.044], [6.644, 10.144, 15.781], [9.003, 8.176, 21.642], [5.646, 5.361, 16.145], [2.492, 1.177, 23.224], [6.27, 1.179, 21.838], [0.669, 6.469, 18.267], [-0.091, 9.926, 22.122], [5.16, 6.428, 22.126], [3.879, 8.347, 19.409], [8.902, 8.317, 19.595], [8.996, 1.183, 21.639], [1.025, 4.678, 21.837], [9.036, 9.93, 23.59], [9.034, 2.931, 23.591], [8.072, 10.039, 18.602], [9.038, 6.428, 23.597], [1.462, 6.056, 13.642], [3.61, 3.408, 13.612], [9.07, 1.107, 19.41], [8.569, 4.347, 19.436], [6.274, 4.68, 21.836], [2.771, 2.638, 19.525], [-0.418, 2.929, 19.978], [4.225, 4.044, 17.589], [3.746, 1.178, 21.641], [6.597, 6.428, 23.654], [3.787, 9.929, 23.599], [9.939, 6.482, 19.932], [1.137, 9.739, 18.005], [7.741, 1.179, 23.223], [7.292, 7.444, 19.094], [3.787, 6.426, 23.595], [7.746, 8.177, 23.226], [1.03, 8.178, 21.835], [2.492, 4.676, 23.225], [6.593, 2.93, 23.652], [6.277, 8.177, 21.837], [5.156, 2.929, 22.125], [6.596, 9.927, 23.652], [6.191, 3.416, 16.977], [7.88, 2.581, 18.699], [5.158, 9.927, 22.126], [9.827, 4.761, 17.942], [5.209, 3.01, 20.078], [-0.093, 2.928, 22.122], [5.193, 1.536, 17.72], [7.744, 4.679, 23.225], [1.021, 1.177, 21.835], [8.089, 9.196, 16.632], [-0.091, 6.429, 22.126], [7.982, 3.933, 16.012], [6.122, 6.612, 17.686], [3.752, 8.184, 21.644], [3.783, 2.928, 23.594], [6.348, 8.449, 13.222], [7.461, 7.334, 16.355], [3.031, 5.07, 12.045], [5.744, 1.931, 12.612], [4.374, 6.67, 13.54], [6.899, 6.059, 14.293], [0.721, 8.274, 14.707], [-0.229, 9.913, 20.052], [1.16, 2.956, 18.021], [3.198, 5.119, 15.438], [0.641, 6.273, 16.292], [1.814, 0.948, 12.709], [7.73, 10.44, 13.545], [0.758, 3.456, 15.771], [3.895, 0.831, 14.177], [4.715, 8.134, 17.603], [4.426, 10.352, 16.259]]}, "run_times": ["melt and quench of 2 cells with the learned potential PET-MAD, 64 runs (161 atoms): 2,054 to 5,359 s each on 4 vCPUs (AMD EPYC, Intel Xeon).", "r²SCAN relaxation, 128 runs (161 atoms): 134 to 1,491 s each on 16 vCPUs (AMD EPYC, Intel Xeon).", "HSE06 single point, 4 runs (161 atoms): 350 to 534 s each on 16 vCPUs (AMD EPYC)."]}